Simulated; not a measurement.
{"formula": "SnTe2", "space_group": "I-42d", "property": "relaxed structure and formation energy", "method": {"name": "r²SCAN+rVV10", "program": "dft"}, "notes": ["A learned potential took the relaxation's first steps, and DFT finished it. No distortion of lower symmetry was looked for, except any that an order of spins or orbitals brings, so the crystal may be unstable against one.", "The values with spin–orbit coupling rest on a further run, with no atom moved. All the others leave it out.", "The hull is built from a list of measured and predicted phases of these elements, in the same method. Most of those were relaxed by a learned potential and then loosely by DFT, which in a few left the potential's cell as it was.", "The formation energy is relative to grey Sn and trigonal Te.", "Without spin–orbit coupling, a narrow gap in r²SCAN+rVV10 of a compound of Sb, Te, Hg or Tl can be too wide as well as too narrow.", "With spin–orbit coupling a gap in r²SCAN+rVV10 is usually too narrow, so it needn't be nearer the real one than the gap without."], "caution": "Some of these results are doubtful; see the notes after them.", "structure": {"cell": {"a": 6.184, "c": 11.783}, "sites": [["Sn", "4a", 0, 0, 0], ["Te", "8d", 0.2852, 0.25, 0.125]], "relaxed_in": "r²SCAN+rVV10", "before_relaxation": {"source": "a calculated one from the Open Quantum Materials Database", "space_group": "I-42d", "cell": {"a": 6.332, "c": 11.741}, "sites": [["Sn", "4a", 0, 0, 0], ["Te", "8d", 0.2818, 0.25, 0.125]]}}, "values": {"formation_energy_eV_per_atom": -0.132, "energy_above_hull_meV_per_atom": 64, "cohesive_energy_eV_per_atom": 2.96, "band_gap_eV": 0.58, "gap_is_direct": false, "least_direct_gap_eV": 1.02, "density_g_per_cm3": 5.51, "volume_Å3_per_atom": 37.56, "magnetic_order": "none", "formation_energy_with_spin_orbit_eV_per_atom": -0.132, "band_gap_with_spin_orbit_eV": 0.4, "least_direct_gap_with_spin_orbit_eV": 0.71, "dimensions_of_bonding": 3, "is_polar": false, "nearest_neighbours_Å": {"Sn–Te": 2.77}, "neighbours": {"Sn": "4 Te at 2.77 Å [SnTe₄ tetrahedron, angles 106 to 116°]", "Te": "2 Sn at 2.77 Å (101° apart)"}, "lowest_mixture_of_other_formulas": [{"formula": "Sn3Te4", "space_group": "R-3m", "share_of_atoms": 0.778, "formation_energy_eV_per_atom": -0.252, "structure_is_from": "Alexandria"}, {"formula": "Te", "share_of_atoms": 0.222}], "energy_above_that_mixture_meV_per_atom": 64}, "notes_on_the_results": {"notes": ["With a gap as narrow as this crystal's, r²SCAN+rVV10 can put the wrong valley lowest, as it does in Ge.", "Through its 4 Te, Sn shares corners with 4 Sn (Sn–Te–Sn 101°).", "Another structure of this formula, one built by analogy with a form of SnS₂, in space group P6_3mc, lies 21 meV per atom below the crystal. That structure has a formation energy of −0.153 eV per atom and 31.8 Å³ per atom, and is listed with 6 atoms in its primitive cell. On its own mesh of k-points, that structure's gap is zero in r²SCAN+rVV10.", "No moments survive from a start with parallel spins.", "The band gap is indirect, from Γ to a point near k = (0, 0, 0.89). The least direct gap lies at Γ. Here k is in the reciprocal axes of the conventional cell."], "on_the_method": {"known_error": "On compounds with a large volume per atom in our tests, it missed measured formation enthalpies by 0.06 eV per atom and volumes by 1.7% on average. Its competing phases and elements may have used any of our builds. Put on one zero, their energies agreed within 0.13 meV per atom in nine of ten, but about one magnetic run in fifty ended in another state."}}, "run_times": {"relaxation_and_ground_state": ["The learned potential PET-MAD, first guess at the structure, which DFT may not use (6 atoms): 12 s on 4 vCPUs (Intel Xeon).", "r²SCAN+rVV10 single point, 2 runs (6 atoms): 5 s (75 k-points) and 12 s (36 k-points, spin-polarised) on 4 vCPUs (Intel Xeon).", "r²SCAN+rVV10 relaxation (6 atoms, 75 k-points, 7 steps): 19 s on 4 vCPUs (Intel Xeon).", "r²SCAN+rVV10 relaxation (6 atoms, 200 k-points, 2 steps): 7 s on 16 vCPUs (Intel Xeon).", "r²SCAN+rVV10 single point with band energies, 3 runs (6 atoms, 5×5×5 k-mesh): from 8 s (bands at 6 k-points) to 21 s (bands at 70 k-points) on 4 vCPUs (Intel Xeon), summing to 41 s.", "r²SCAN+rVV10+SOC single point with band energies, 2 runs (6 atoms, 75 k-points): 8 s (with a search for the band edges over many further k-points) and 13 s (bands at 10 k-points) on 16 vCPUs (Intel Xeon).", "Together these used 13 vCPU-minutes."]}}